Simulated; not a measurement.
{"formula": "Mg30ZnNiO32", "space_group": "P4/mmm", "property": "magnetic ground state among collinear orders", "method": {"name": "r²SCAN+U (U = 2.4 eV on Ni)", "program": "dft", "known_error": "On oxides and halides with a U in our tests, it told rightly whether a magnet has a net moment or is an antiferromagnet in 158 of 184, missed measured ordered moments by 0.3 μB on average, and gave an order to 10 of 11 that really have none. Its competing phases and elements may have used any of our builds. Put on one zero, their energies agreed within 0.13 meV per atom in nine of ten, but about one magnetic run in fifty ended in another state."}, "notes": ["The moments are spins alone, and a site's is that within a sphere whose radius is about 0.4 of its atom's shortest bond.", "A label such as O2 counts that element's sites, in the structure's order.", "In our tests on oxides of divalent Mn or Ni, the gap in r²SCAN with a U was mostly too narrow, by up to 1.8 eV."], "caution": "Some of these results are doubtful; see the notes after them.", "structure": {"cell": {"a": 8.411, "c": 8.411}, "sites": [["Mg", "1a", 0, 0, 0], ["Mg", "1c", 0.5, 0.5, 0], ["Mg", "2e", 0, 0.5, 0.5], ["Mg", "2f", 0, 0.5, 0], ["Mg", "4j", 0.2501, 0.2501, 0], ["Mg", "4k", 0.2505, 0.2505, 0.5], ["Mg", "8s", 0.25, 0, 0.2502], ["Mg", "8t", 0.2505, 0.5, 0.2506], ["Zn", "1b", 0, 0, 0.5], ["Ni", "1d", 0.5, 0.5, 0.5], ["O", "2g", 0, 0, 0.2472], ["O", "2h", 0.5, 0.5, 0.2488], ["O", "4i", 0, 0.5, 0.25], ["O", "4l", 0.2502, 0, 0], ["O", "4m", 0.253, 0, 0.5], ["O", "4n", 0.2502, 0.5, 0], ["O", "4o", 0.249, 0.5, 0.5], ["O", "8r", 0.25, 0.25, 0.2504]], "relaxed_in": "r²SCAN+U (U = 2.4 eV on Ni)", "starting_structure": "a calculated one from the Materials Project"}, "values": {"magnetic_order": "ferromagnetic", "kind_of_order_is_decided_in_this_method": false, "net_moment_μB_per_formula_unit": 2.0, "magnetisation_T": 0.039, "site_moments_μB": {"Ni": 1.69, "O2": 0.04, "O7": 0.04}}, "ground_state": {"method": "r²SCAN+U", "program": "dft", "energy_above_hull_meV_per_atom": 4}, "notes_on_the_results": {"notes": ["The magnetic order is undecided, since the lowest states are too close to rank with confidence. One of them has opposed spins and no net moment, and the values are for another. The spins lie 8.4 Å or more apart and hardly couple, so they would be paramagnetic at all but the lowest temperatures.", "This is the lowest state found from seven collinear starts. With the full k-points, and relaxed only where that promised a gain, the best other state, in which the share of Ni–Ni pairs that are opposed is 1/3 at 8.41 Å, lies within 0.1 meV per Ni of it. The gap depends on the order: in r²SCAN+U and on the same k-points, another state, with opposed spins and no net moment, has a gap that is 0.07 eV wider."]}}